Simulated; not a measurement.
{"formula": "W", "space_group": "Im-3m", "property": "relaxed structure and ground state", "method": {"name": "r²SCAN+D4", "program": "dft", "in_general": "The crystal is relaxed with density functional theory in a plane-wave PAW code, using r²SCAN+D4, with spin. That is r²SCAN, a meta-GGA functional, with the D4 correction for dispersion forces. DFT starts from a learned potential's guess (PET-MAD or PET-OMat) where that lies near the starting structure, and from the starting structure too where the guess goes far. A few collinear magnetic orders are tried wherever a moment survives, and the relaxation keeps the starting symmetry unless such an order lowers it. All this is at 0 K, for perfectly ordered crystals, without zero-point energy, spin–orbit coupling or a Hubbard U. D4 adds an attraction between pairs of atoms, whose strength goes by their elements, their numbers of neighbours and their estimated charges, and a term for triples. For many elements the pairs' strength can change abruptly with the number of neighbours, which put steps of up to 40 meV per atom in the energies of their measured crystals as we scaled the cells. Such steps turned up with Be, Na, Mg, K, Ca, Cr, Mn, Fe, Co, Ni, Rb, Sr, Tc, Ru, Pd, In, Sn, Cs, Ba, Eu, Re, Os, Tl and Pb, though seldom with some of them. Smaller ones, of up to about 7 meV per atom, also turned up with some of the other elements, most often Mo and W."}, "values": {"volume_Å3_per_atom": 15.82, "density_g_per_cm3": 19.3, "formation_energy_eV_per_atom": 0.0, "band_gap_eV": 0.0, "magnetic_order": "none"}, "structure": {"cell": {"a": 3.163}, "sites": [["W", "2a", 0, 0, 0]], "relaxed_in": "r²SCAN+D4", "starting_structure": "a measured one from the Crystallography Open Database", "before_relaxation": {"space_group": "Im-3m", "cell": {"a": 3.165}, "sites": [["W", "2a", 0, 0, 0]]}}, "measured": ["Measured at 298 K: a = 3.165 Å (Dubrovinsky and Saxena, Physics and Chemistry of Minerals, 1997; COD 9006486). The relaxed volume is 0.2% smaller."], "notes_on_the_results": {"notes": ["Relaxed W: space group Im-3m, 1 atom in the primitive cell, 15.82 Å³ per atom, 19.30 g/cm³", "Neighbours: W has 14 W (8 at 2.74 and 6 at 3.16 Å).", "Formation energy: 0.000 eV per atom, from bcc W (space group Im-3m).", "Magnetism: no moments. No lower state came from starting with parallel spins.", "Band gap (r²SCAN+D4): none, so it is a metal. The density of states at the Fermi level, averaged over about 0.1 eV, is 0.38 per eV per atom."]}, "run_times": {"this_calculation": ["r²SCAN+D4 single point, 3 runs (1 atom): from 1 s (9×9×9 k-mesh, spin-polarised) to 3 s (15×15×15 k-mesh, spin-polarised, light settings) on 4 vCPUs, summing to 5 s.", "r²SCAN+D4 relaxation, 2 runs (1 atom): 4 s (18×18×18 k-mesh, 5 steps) and 5 s (24×24×24 k-mesh, 4 steps) on 4 vCPUs (AMD EPYC).", "r²SCAN+D4 single point with band energies (1 atom, 14×14×14 k-mesh, bands at 413 k-points): 2 s on 4 vCPUs (AMD EPYC).", "Together these used 64 vCPU-seconds."]}}